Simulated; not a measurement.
{"formula": "Rb2AgBr3", "space_group": "Pnma", "property": "Bader charges", "method": {"name": "r²SCAN+rVV10, with Bader's analysis of the density", "program": "our DFT code", "known_error": "In our tests on over 100 crystals, our DFT code's and VASP's mean charges of an element differed by 0.01 e in the median, and by about 0.3 e at most, in perchlorates, where our DFT code's match a calculation with all the electrons."}, "notes": ["Sites are numbered by element in the order of the structure's list, and are given only where an element's atoms differ by 0.05 e or more.", "A Bader charge is not an oxidation state: in a salt it's usually smaller, and in an alloy it also counts how the atoms share the space.", "Our own script averages the atoms' charges, and gives any maximum of the density on a bond between two like atoms of a non-metal or metalloid to those atoms.", "The remaining notes are on the crystal's structure and ground state.", "r²SCAN+rVV10 puts Cu's and Ag's filled d levels too high, so such a compound's gap is typically 1 to 2 eV too narrow, and can close."], "values": {"mean_charges_e": {"Rb": 0.84, "Ag": 0.43, "Br": -0.7}, "charges_of_unlike_sites_e": {"Br1": -0.65, "Br2": -0.73, "Br3": -0.73}, "mean_basin_volumes_Å3": {"Rb": 27.9, "Ag": 23.8, "Br": 40.0}}, "structure": {"cell": {"a": 9.474, "b": 4.627, "c": 18.512}, "sites": [["Rb", "4c", 0.073, 0.25, 0.2116], ["Rb", "4c", 0.248, 0.25, 0.9591], ["Ag", "4c", 0.1281, 0.25, 0.6348], ["Br", "4c", 0.0036, 0.25, 0.4009], ["Br", "4c", 0.1936, 0.25, 0.7767], ["Br", "4c", 0.3846, 0.25, 0.5722]], "relaxed_in": "r²SCAN+rVV10", "starting_structure": "a calculated one from the Materials Project"}, "ground_state": {"method": "r²SCAN+rVV10", "program": "our DFT code", "energy_above_hull_meV_per_atom": 0, "magnetic_order": "none"}, "run_times": {"this_property": ["Our DFT code, r²SCAN+rVV10 single point with Bader charges (24 atoms, 60 k-points): 20 s on 16 vCPUs (AMD EPYC)."]}}